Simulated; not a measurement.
{"what": "The least recoil energy that knocks V off a surface, as in sputtering and in the ion step of plasma atomic layer etching", "surface": "bare V(110)", "kick": "It's given to the V atom, along the outward normal.", "series": "Other records change the material, its ending, the modifier, its coverage, the kicked atoms or the angle.", "method": "Born–Oppenheimer molecular dynamics in plane-wave PAW DFT, with r²SCAN in VASP, a cutoff of 400 eV and no dipole correction. It has a shifted 2×2 mesh, Gaussian smearing of 0.2 eV, whose free energy it follows, and the PAW file V_pv.", "search": "The kicked atoms are given one common velocity, and the rest start still, at 0 K. Velocity Verlet moves them on VASP's forces, with no thermostat and a time step that keeps each move under about 0.1 Å. As bonds stretch, the electrons are solved again from spin-polarised starts, and a lower state is taken. A trial near the threshold then goes back to about where that state became the lower. The energy that it still gains is added to the outward motion of the kicked atoms and their ligands. A trial ends once the leading atom has turned back, or has come clear, with whatever it carries, by 2.5 Å more than the covalent radii's sum and at least 4 Å, or by 0.8 Å less once it's over the whole slab and pulled by under 0.2 eV/Å. One that does neither in 1.6 ps or 700 steps, or that nears the slab's next image, counts as not leaving. One that is clear counts as leaving if it has energy to spare. That is its kinetic energy along the normal, less the binding that remains and the numerical drift of the total energy, of which a hot molecule, or one with atoms that weren't kicked, is charged only its rise's share. The binding comes from the slab and the fragment calculated apart, each neutral and as it stands. Kicks are tried until one that takes it off and one that doesn't lie within 6%. That assumes that a stronger kick never does less, which can fail where the atom runs into others or can take them with it. Where that seemed likely, a weaker kick was tried too.", "limits": "This is one site and one direction, and counts only the first flight. What leaves is taken to be neutral, and the electrons stay in their lowest state that was found. Their total spin is free to change, which a real flight may be too quick for, and would then cost more. There are no vibrations, which would spread the threshold, and no spin–orbit coupling, which would lower it for a heavy open-shell atom. It isn't the ion energy at which sputtering begins, since an ion passes on only part of its energy, and that has to be turned outwards.", "check_against_measurements": "Three thresholds in r²SCAN were checked against electron-beam damage. A threshold's largest part is the energy to free an atom, which was checked by 24 elements' cohesive energies, without zero-point or spin–orbit terms. In r²SCAN those are a mean of 0.36 eV (6%) off, and the differences between elements 0.51 eV (25%), of which 94% have the right sign. The three thresholds meet the marks that were set beforehand, but those differences miss theirs, of 20%, so a comparison between elemental solids is rough. V's own cohesive energy is 4.66 eV, 12.2% under the measured one (Kittel, 2005).", "slab": "V₆₀, over 75 Å². The slab was cut from the bulk crystal, with 5 atomic layers. The lowest 2 are held at the bulk's places. Its lattice is r²SCAN+rVV10's, from our DFT code. Its free atoms were relaxed in r²SCAN in VASP, to a largest force of 0.02 eV/Å. The relaxation was local, and in this one cell, so it can miss a reconstruction of the real face.", "threshold_in_r²SCAN": {"eV": 6.1, "between_eV": [5.871, 6.194], "found": "where the spare energy vanishes, by interpolation", "the_V_leaves_just_above_it_as": "V", "ratio_to_the_frozen_removal_energy": 1.03}, "doubts": ["Some of these results are doubtful; see the notes after them."], "the_kicked_atoms": {"about": "In r²SCAN, before the kick. Bonds are judged by distance, up to 1.25 times the covalent radii's sum, but none is counted between a compound's cations, and only one for an H on a non-metal. Bader's charges scatter by about 0.1 e between like atoms.", "kicked_mass_Da": 50.9, "depth_of_the_V_under_the_highest_atom_Å": 0.06, "bonds_to_the_rest_Å": {"V–V": [2.52, 2.55, 2.55, 2.55, 2.59, 2.59, 2.95, 2.95, 2.96, 3.02]}, "Bader_charges_e": {"the_kicked_V": -0.11, "mean_of_the_atoms_that_hold_it": {"V": -0.03}}, "the_slab's_moment_μB": 0.74}, "frozen_removal_energy": {"about": "The energy to take the kicked atoms far away with every atom frozen, theirs and the slab's, as single points on the r²SCAN structure. The slab and the free atoms are each neutral, and each the lowest that a few starting spins led to. The other methods start from r²SCAN's electronic states, and only rVV10 has long-range dispersion. Nothing relaxes, so it's more than a desorption energy.", "eV": {"r²SCAN": 5.93, "r²SCAN+rVV10": 6.23, "PBEsol": 7.57, "RPBE": 6.07}, "the_methods": "agree that it costs energy", "spread_eV": 1.65, "spread_%_of_r²SCAN's": 27.8, "moments_in_r²SCAN_μB": {"free V": 5, "the slab that is left": 2.26}, "note": "That is r²SCAN's lowest state of the free atom, but the real one's has 3 unpaired electrons, by ASE's table. The slab that is left has 2.2 μB in PBEsol and 2.3 μB in RPBE."}, "trials_in_r²SCAN": [{"kick_eV": 5.871, "outcome": "V comes clear, but would fall back", "after_fs": 217, "steps_calculated": 61, "highest_rise_Å": 4.9, "kinetic_energy_along_the_normal_eV": 0.19, "binding_that_remains_eV": 0.46, "spare_eV": -0.33, "drift_of_the_total_energy_%_of_the_kick": 1.0}, {"kick_eV": 6.194, "outcome": "V leaves", "after_fs": 191, "steps_calculated": 58, "highest_rise_Å": 5.0, "kinetic_energy_along_the_normal_eV": 0.43, "binding_that_remains_eV": 0.4, "spare_eV": 0.14, "drift_of_the_total_energy_%_of_the_kick": -1.7}, {"kick_eV": 8.598, "outcome": "V leaves", "after_fs": 107, "steps_calculated": 53, "highest_rise_Å": 4.73, "kinetic_energy_along_the_normal_eV": 3.24, "binding_that_remains_eV": 0.51, "spare_eV": 2.61, "drift_of_the_total_energy_%_of_the_kick": 1.4}], "the_slowest_flight_that_left": {"about": "In r²SCAN, after the kick of 6.194 eV. The rise, the kinetic energy and the pull are along the normal, for the centre of mass of the kicked atoms with any ligands that hung on them, less any that have broken away. Their moment is that within the PAW spheres, which hold only part of it.", "columns": ["fs", "rise_Å", "kinetic_energy_eV", "the_cell's_potential_energy_eV", "pull_back_eV_per_Å", "moment_μB"], "rows": [[10.52, 0.5, 5.76, 0.41, 1.41, 2.19], [22.41, 1.04, 5.02, 1.11, 1.45, 2.66], [35.23, 1.58, 4.21, 1.85, 1.59, 2.93], [46.89, 2.02, 3.51, 2.46, 1.69, 3.06], [62.6, 2.56, 2.62, 3.25, 1.63, 3.14], [81.1, 3.09, 1.81, 4.02, 1.38, 3.24], [99.57, 3.53, 1.27, 4.61, 1.06, 3.3], [126.73, 4.06, 0.8, 5.08, 0.65, 3.35], [158.65, 4.56, 0.55, 5.23, 0.36, 3.4]], "hardest_pull_eV_per_Å": 1.73, "at_a_rise_of_Å": 2.38, "as_V_comes_clear": {"angle_from_the_normal_deg": 1, "kinetic_energy_of_its_sideways_motion_eV": 0.0, "kinetic_energy_of_the_slab_eV": 0.23, "largest_move_of_an_atom_of_the_slab_Å": 0.28}}, "least_energy_of_a_particle_that_could_give_the_kick": {"about": "By the kinematics of one elastic head-on collision, from the r²SCAN threshold. They hold only for one direct hit from behind the atom, as by an electron that has crossed a thin foil, and aren't thresholds for a plasma's ions.", "an_ion_eV": {"He": 22.6, "Ne": 7.5, "Ar": 6.19, "Kr": 6.48, "Xe": 7.57}, "an_electron_keV": 126.0}, "tests_of_the_method": {"The frozen removal energy in r²SCAN on a shifted 4×4 mesh": {"eV": 5.91, "difference_eV": -0.02, "difference_%": -0.3}}, "structure": {"about": "In Å, with atoms counted from 0.", "cell": [[9.866, 0.0, 0.0], [-3.588, 7.61, 0.0], [0.0, 0.0, 22.4]], "symbols": ["V", "V", "V", "V", "V", "V", "V", "V", "V", "V", "V", "V", "V", "V", "V", "V", "V", "V", "V", "V", "V", "V", "V", "V", "V", "V", "V", "V", "V", "V", "V", "V", "V", "V", "V", "V", "V", "V", "V", "V", "V", "V", "V", "V", "V", "V", "V", "V", "V", "V", "V", "V", "V", "V", "V", "V", "V", "V", "V", "V"], "positions": [[-0.448, 4.439, 2.0], [0.0, 6.976, 2.0], [1.345, 0.634, 2.0], [1.794, 3.171, 2.0], [2.242, 5.708, 2.0], [4.036, 1.903, 2.0], [4.484, 4.439, 2.0], [4.933, 6.976, 2.0], [6.278, 0.634, 2.0], [6.727, 3.171, 2.0], [-2.691, 5.708, 2.0], [-0.897, 1.903, 2.0], [0.897, 5.074, 4.103], [4.933, 0.0, 4.103], [2.691, 1.268, 4.103], [3.139, 3.805, 4.103], [3.588, 6.342, 4.103], [5.381, 2.537, 4.103], [5.83, 5.074, 4.103], [0.0, 0.0, 4.103], [7.624, 1.268, 4.103], [-1.794, 3.805, 4.103], [-1.345, 6.342, 4.103], [0.448, 2.537, 4.103], [2.253, 5.714, 6.228], [6.273, 0.633, 6.225], [4.047, 1.907, 6.229], [4.478, 4.439, 6.224], [4.942, 6.982, 6.226], [6.736, 3.175, 6.226], [-2.681, 5.713, 6.228], [1.339, 0.633, 6.224], [-0.887, 1.908, 6.227], [-0.455, 4.438, 6.223], [0.01, 6.981, 6.226], [1.803, 3.176, 6.226], [3.602, 6.351, 8.359], [7.63, 1.275, 8.346], [5.395, 2.545, 8.358], [5.835, 5.081, 8.344], [0.009, 0.009, 8.369], [-1.784, 3.814, 8.368], [-1.331, 6.35, 8.356], [2.697, 1.274, 8.344], [0.461, 2.545, 8.356], [0.903, 5.08, 8.344], [4.944, 0.008, 8.37], [3.15, 3.814, 8.369], [4.966, 6.997, 10.419], [-0.903, 1.906, 10.381], [6.758, 3.191, 10.418], [-2.697, 5.709, 10.379], [1.357, 0.642, 10.48], [-0.437, 4.447, 10.48], [0.034, 6.995, 10.415], [4.029, 1.904, 10.383], [1.828, 3.191, 10.415], [2.235, 5.709, 10.384], [6.292, 0.644, 10.483], [4.497, 4.449, 10.482]], "held_atoms": [0, 1, 2, 3, 4, 5, 6, 7, 8, 9, 10, 11, 12, 13, 14, 15, 16, 17, 18, 19, 20, 21, 22, 23], "kicked_atoms": [48], "direction_of_the_kick": [0, 0, 1], "moves_of_over_0.2_Å_by_the_end_of_the_trial_at_6.194_eV": {"V 48": [0.02, -0.03, 5.0], "V 50": [-0.04, -0.03, 0.19], "V 52": [0.21, 0.1, 0.06], "V 53": [-0.1, -0.06, 0.16], "V 55": [0.1, 0.06, 0.21], "V 57": [-0.24, -0.11, 0.1], "V 58": [0.16, -0.14, -0.06], "V 59": [-0.01, 0.21, -0.04]}}, "notes_on_the_results": {"doubts": ["r²SCAN gives this metal's slab magnetic moments, which the real one probably lacks."]}, "run_times": ["r²SCAN relaxation in VASP, 2 runs (60 atoms): 4,597 to 4,741 s each on 32 vCPUs (AMD EPYC).", "single point in VASP (r²SCAN), 7 runs (59 to 60 atoms): 1,030 to 6,613 s each on 32 vCPUs (AMD EPYC, Intel Xeon).", "single points of a free atom or molecule in VASP, in several spin states (r²SCAN) (1 atoms): 1,327 s on 16 vCPUs (Intel Xeon).", "a leg of a r²SCAN trajectory in VASP, 15 runs (60 atoms): 3,125 to 15,044 s each on 32 vCPUs (AMD EPYC, Intel Xeon).", "single points in VASP (r²SCAN, r²SCAN+rVV10, PBEsol, RPBE), 2 runs (59 to 60 atoms): 1,174 to 2,341 s each on 32 vCPUs (AMD EPYC, Intel Xeon).", "single points of a free atom or molecule in VASP, in several spin states (r²SCAN, r²SCAN+rVV10, PBEsol, RPBE) (1 atoms): 939 s on 16 vCPUs (Intel Xeon).", "r²SCAN single point in VASP, with Bader's charges by critic2 (60 atoms): 1,023 s on 32 vCPUs (AMD EPYC)."]}